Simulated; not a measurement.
{"formula": "Sc2MnPtC", "space_group": "P4/mmm", "property": "altermagnetism and spin splitting", "method": {"name": "r²SCAN", "program": "dft", "known_error": "Its classing of a given order agreed with a second analysis for all 137 antiferromagnets in our tests, so it is as sure as the calculated order and structure."}, "notes": ["The values leave out spin–orbit coupling.", "The remaining notes are on the crystal's structure and ground state.", "r²SCAN can give a metal moments that are too large, or that the real one lacks, and can choose the wrong order."], "structure": {"cell": {"a": 4.48, "c": 3.841}, "sites": [["Sc", "2e", 0, 0.5, 0.5], ["Mn", "1a", 0, 0, 0], ["Pt", "1c", 0.5, 0.5, 0], ["C", "1b", 0, 0, 0.5]], "relaxed_in": "r²SCAN", "starting_structure": "a calculated one from the Alexandria database"}, "values": {"is_altermagnet": false, "largest_spin_moment_within_a_sphere_μB": 2.86}, "ground_state": {"method": "r²SCAN", "program": "dft", "energy_above_hull_meV_per_atom": 0, "magnetic_order": "antiferromagnetic"}, "notes_on_the_results": {"notes": ["In the calculated order, spins are opposed in all of the Mn–Mn pairs at 3.84 Å and in half at 4.48 Å. The real crystal's pattern can be another.", "It isn't an altermagnet, since a translation takes one spin's atoms to the other's, which makes the two spins' bands the same at every k-point. None of the orders that were searched is one."]}}